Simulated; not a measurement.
{"pair": "Mn–Sb", "atomic_numbers": [25, 51], "series": ["Short-range repulsion between Mn and another atom", "Short-range repulsion between Sb and another atom"], "about": "The energy of two neutral atoms as they're pushed together, over that of the separate atoms in the same method. It sets how an ion scatters and slows in plasma etching, sputtering and implantation. Each value is that of the lowest electronic state found with the nuclei at rest. A real collision can be too fast to stay in that state, and can eject electrons, and in a solid the neighbours change the last few eV.", "method": "All-electron calculations in PySCF, spin-unrestricted, with scalar relativity (spin-free X2C), Gaussian nuclei, density fitting and no spin–orbit coupling. The basis is Dyall's uncontracted all-electron triple-zeta one, to which we added even-tempered diffuse functions, and d and f functions in its gaps. It has no counterpoise correction. Of the functionals, r²SCAN is the main one, and only ωB97M-V has a term for dispersion.", "search": "At each distance r²SCAN searched the spins and the numbers of filled σ, π, δ and φ orbitals, in the like double-zeta basis, with real orbitals and the symmetry C2v. It moved one electron at a time, tried the neighbouring distances' configurations and orbitals, and tried opposite spins on the two atoms. The other methods ranked up to twelve of its configurations within 2 eV of its lowest, in that basis. Its own lowest few and each of theirs were then run in the triple-zeta basis, where each method gives its lowest. They all start from r²SCAN's orbitals, so they can miss a state that it puts higher or lacks, as where Hartree–Fock would part the two spins further, or slide into another of the same symmetry. No solution's stability was tested, so one may be a saddle point, and too high. For each free atom, up to eight within 2 eV were run in every method. A d-block atom was also run from every high-spin filling of its s and d orbitals, and of their hybrids. Under about 100 eV, Hartree–Fock then made a like search of its own for the pair, and gives the lower of its two results. MP2 and CCSD(T) weren't run on that search's states.", "correlated_methods": "CCSD(T) is unrestricted MP2 in the triple-zeta basis, plus the difference between CCSD(T) and MP2 in the double-zeta one, without its highest empty orbitals. For the pair it's the lowest over the configurations that are lowest in r²SCAN, ωB97M-V or MP2. A run with an amplitude over 0.6 has broken down, and isn't counted, for the pair or for an atom. CCSD(T) also needs the same Hartree–Fock determinant in both bases. So under 100 eV it isn't given where a jump in the difference between their MP2 correlation energies suggests otherwise, as at about 0.2% of points. MP2 and CCSD(T) correlate the outer 22 of the 76 electrons, and are given only at distances where a gap still lies between those and the rest. In MP2 tests of four heavy pairs that freeze shallow shells, that raised the repulsion by up to 4% at 20 to 110 eV, and by up to 16% at a few eV.", "formulas": "ZBL, Kr–C and Molière aren't calculations of this pair. They're the general screened Coulomb formulas that simulators of sputtering and implantation use, with the last two on Firsov's screening length, as in SDTrimSP's manual (Mutzke et al., report IPP 2019-02).", "numerical_checks": "A sample of 89 pairs was searched again, about twice as widely. Atoms with open d shells are the hardest to search, and there is one such atom in 39 of those pairs, and two in 14. Of the sample's 1845 distances, the second search was over 0.05 eV lower at 5 (at worst by 0.08 eV, for Mg–La at 2.2 Å, or 4% of its energy of 2.11 eV), and the first at 4 (at worst by 0.12 eV, for Br–Zr at 2 Å, or 7.1% of its energy of -1.67 eV). At 24 test geometries of 12 pairs, a much finer grid, exact integrals on the same density, and dropping fewer nearly dependent functions each moved r²SCAN's repulsion by at most 0.004 eV, and at most 0.7%.", "lab_check": "This sort of pair hasn't been checked against measurements, which we have only for pairs of noble gases. Pairs of noble gases missed our check against 26 curves of 14 pairs, which were fitted to the scattering of fast beams between 1954 and 1974, and mostly come from one review (Leonas, Sov. Phys. Usp. 15, 266 (1973)). At the middles of those curves, from 0.4 to 78 eV, r²SCAN's closest approach is off by a mean 5.4% (the mark was 5%, the signed mean is +3.7% and the worst 13%), CCSD(T)'s by 5.4% and the ZBL formula's by 9.7%. In its changes between pairs, of a mean 0.61 Å, r²SCAN is off by 21% (the mark was a third), with the right sign in 219 of the 222 over 0.1 Å.", "free_atoms_in_r²SCAN": {"Mn": {"spin": 5, "highest_filled_level_eV": -4.55}, "Sb": {"spin": 3, "highest_filled_level_eV": -5.83}}, "energies_eV": [{"distance_Å": 0.3, "r²SCAN": 8105.1, "LDA": 8083.5, "PBE0": 8100.8, "ωB97M-V": 8105.5, "Hartree–Fock": 8117.8, "ZBL": 8219.5, "Kr–C": 7958.4, "Molière": 8345.2}, {"distance_Å": 0.35, "r²SCAN": 5470.7, "LDA": 5452.5, "PBE0": 5467.6, "ωB97M-V": 5471.6, "Hartree–Fock": 5483.2, "ZBL": 5535.1, "Kr–C": 5366.6, "Molière": 5872.6}, {"distance_Å": 0.4, "r²SCAN": 3832.2, "LDA": 3815.6, "PBE0": 3829.3, "ωB97M-V": 3833.2, "Hartree–Fock": 3843.8, "ZBL": 3856.1, "Kr–C": 3734.6, "Molière": 4264.5}, {"distance_Å": 0.45, "r²SCAN": 2772.3, "LDA": 2758.6, "PBE0": 2770.6, "ωB97M-V": 2774.1, "Hartree–Fock": 2784.3, "ZBL": 2760.6, "Kr–C": 2665.6, "Molière": 3167.2}, {"distance_Å": 0.5, "r²SCAN": 2026.7, "LDA": 2014.6, "PBE0": 2025.1, "ωB97M-V": 2028.0, "Hartree–Fock": 2038.1, "ZBL": 2020.7, "Kr–C": 1943.0, "Molière": 2391.5}, {"distance_Å": 0.6, "r²SCAN": 1086.7, "LDA": 1077.5, "PBE0": 1085.9, "ωB97M-V": 1088.0, "Hartree–Fock": 1096.8, "ZBL": 1140.6, "Kr–C": 1086.1, "Molière": 1412.2}, {"distance_Å": 0.7, "r²SCAN": 625.6, "LDA": 618.7, "PBE0": 625.5, "ωB97M-V": 627.4, "Hartree–Fock": 635.9, "ZBL": 678.5, "Kr–C": 639.8, "Molière": 861.1}, {"distance_Å": 0.8, "r²SCAN": 387.2, "LDA": 381.4, "PBE0": 387.5, "ωB97M-V": 389.0, "Hartree–Fock": 397.8, "MP2": 391.0, "CCSD(T)": 391.8, "ZBL": 419.5, "Kr–C": 391.8, "Molière": 536.8}, {"distance_Å": 0.9, "r²SCAN": 250.9, "LDA": 245.8, "PBE0": 251.1, "ωB97M-V": 252.4, "Hartree–Fock": 260.5, "MP2": 254.1, "CCSD(T)": 254.9, "ZBL": 267.4, "Kr–C": 247.0, "Molière": 340.1}, {"distance_Å": 1.0, "r²SCAN": 164.6, "LDA": 159.8, "PBE0": 164.9, "ωB97M-V": 165.8, "Hartree–Fock": 174.0, "MP2": 167.5, "CCSD(T)": 168.1, "ZBL": 174.7, "Kr–C": 159.2, "Molière": 218.2}, {"distance_Å": 1.1, "r²SCAN": 107.7, "LDA": 103.3, "PBE0": 108.3, "ωB97M-V": 108.8, "Hartree–Fock": 117.1, "MP2": 107.8, "CCSD(T)": 110.5, "ZBL": 116.7, "Kr–C": 104.3, "Molière": 141.4}, {"distance_Å": 1.2, "r²SCAN": 70.03, "LDA": 65.93, "PBE0": 70.75, "ωB97M-V": 71.28, "Hartree–Fock": 78.25, "MP2": 68.87, "CCSD(T)": 72.29, "ZBL": 79.38, "Kr–C": 69.25, "Molière": 92.44}, {"distance_Å": 1.3, "r²SCAN": 46.12, "LDA": 42.64, "PBE0": 46.72, "ωB97M-V": 47.27, "Hartree–Fock": 52.1, "MP2": 46.77, "CCSD(T)": 47.97, "ZBL": 54.95, "Kr–C": 46.43, "Molière": 60.84}, {"distance_Å": 1.4, "r²SCAN": 29.83, "LDA": 27.3, "PBE0": 30.46, "ωB97M-V": 31.09, "Hartree–Fock": 35.37, "MP2": 31.23, "CCSD(T)": 31.53, "ZBL": 38.64, "Kr–C": 31.38, "Molière": 40.28}, {"distance_Å": 1.5, "r²SCAN": 19.31, "LDA": 17.12, "PBE0": 19.94, "ωB97M-V": 20.52, "Hartree–Fock": 24.48, "MP2": 20.84, "CCSD(T)": 20.9, "ZBL": 27.57, "Kr–C": 21.34, "Molière": 26.81}, {"distance_Å": 1.6, "r²SCAN": 12.4, "LDA": 9.891, "PBE0": 13.03, "ωB97M-V": 13.44, "Hartree–Fock": 17.24, "MP2": 14.04, "CCSD(T)": 13.9, "ZBL": 19.93, "Kr–C": 14.6, "Molière": 17.92}, {"distance_Å": 1.8, "r²SCAN": 4.233, "LDA": 2.154, "PBE0": 4.87, "ωB97M-V": 5.238, "Hartree–Fock": 8.562, "MP2": 5.984, "CCSD(T)": 5.627, "ZBL": 10.79, "Kr–C": 6.918, "Molière": 8.097}, {"distance_Å": 2.0, "r²SCAN": 0.529, "LDA": -0.97, "PBE0": 1.097, "ωB97M-V": 1.606, "Hartree–Fock": 4.026, "MP2": 2.298, "CCSD(T)": 1.845, "ZBL": 6.074, "Kr–C": 3.323, "Molière": 3.705}, {"distance_Å": 2.2, "r²SCAN": -0.968, "LDA": -2.166, "PBE0": -0.476, "ωB97M-V": 0.047, "Hartree–Fock": 1.807, "MP2": 0.568, "CCSD(T)": 0.25, "ZBL": 3.528, "Kr–C": 1.613, "Molière": 1.712}, {"distance_Å": 2.4, "r²SCAN": -1.41, "LDA": -2.379, "PBE0": -0.983, "ωB97M-V": -0.45, "Hartree–Fock": 0.499, "MP2": -0.063, "CCSD(T)": -0.303, "ZBL": 2.1, "Kr–C": 0.79, "Molière": 0.798}], "closest_approach": {"about": "The turning point of a head-on collision with that energy in the centre-of-mass frame, by interpolating each method's energies.", "values": [{"energy_eV": 1, "distance_Å": {"r²SCAN": 1.962, "LDA": 1.855, "PBE0": 2.008, "ωB97M-V": 2.057, "Hartree–Fock": 2.303, "MP2": 2.132, "CCSD(T)": 2.082, "ZBL": 2.699, "Kr–C": 2.334, "Molière": 2.341}, "formulas'_errors_in_%_of_r²SCAN's_distance": {"ZBL": 37.6, "Kr–C": 19.0, "Molière": 19.3}, "of_the_methods_but_Hartree–Fock": {"spread_in_%_of_r²SCAN's_distance": 14.1, "against_ZBL": "all stop the atoms closer together"}}, {"energy_eV": 3, "distance_Å": {"r²SCAN": 1.85, "LDA": 1.766, "PBE0": 1.879, "ωB97M-V": 1.903, "Hartree–Fock": 2.079, "MP2": 1.949, "CCSD(T)": 1.92, "ZBL": 2.262, "Kr–C": 2.028, "Molière": 2.054}, "formulas'_errors_in_%_of_r²SCAN's_distance": {"ZBL": 22.2, "Kr–C": 9.6, "Molière": 11.0}, "of_the_methods_but_Hartree–Fock": {"spread_in_%_of_r²SCAN's_distance": 9.9, "against_ZBL": "all stop the atoms closer together"}}, {"energy_eV": 10, "distance_Å": {"r²SCAN": 1.645, "LDA": 1.598, "PBE0": 1.658, "ωB97M-V": 1.666, "Hartree–Fock": 1.756, "MP2": 1.682, "CCSD(T)": 1.676, "ZBL": 1.826, "Kr–C": 1.701, "Molière": 1.747}, "formulas'_errors_in_%_of_r²SCAN's_distance": {"ZBL": 11.0, "Kr–C": 3.4, "Molière": 6.2}, "of_the_methods_but_Hartree–Fock": {"spread_in_%_of_r²SCAN's_distance": 5.1, "against_ZBL": "all stop the atoms closer together"}}, {"energy_eV": 30, "distance_Å": {"r²SCAN": 1.399, "LDA": 1.379, "PBE0": 1.404, "ωB97M-V": 1.409, "Hartree–Fock": 1.444, "MP2": 1.41, "CCSD(T)": 1.412, "ZBL": 1.475, "Kr–C": 1.412, "Molière": 1.472}, "formulas'_errors_in_%_of_r²SCAN's_distance": {"ZBL": 5.4, "Kr–C": 0.9, "Molière": 5.3}, "of_the_methods_but_Hartree–Fock": {"spread_in_%_of_r²SCAN's_distance": 2.3, "against_ZBL": "all stop the atoms closer together"}}, {"energy_eV": 100, "distance_Å": {"r²SCAN": 1.117, "LDA": 1.107, "PBE0": 1.119, "ωB97M-V": 1.12, "Hartree–Fock": 1.139, "MP2": 1.117, "CCSD(T)": 1.124, "ZBL": 1.139, "Kr–C": 1.11, "Molière": 1.181}, "formulas'_errors_in_%_of_r²SCAN's_distance": {"ZBL": 2.0, "Kr–C": -0.6, "Molière": 5.7}, "of_the_methods_but_Hartree–Fock": {"spread_in_%_of_r²SCAN's_distance": 1.5, "against_ZBL": "all stop the atoms closer together"}}, {"energy_eV": 300, "distance_Å": {"r²SCAN": 0.858, "LDA": 0.854, "PBE0": 0.858, "ωB97M-V": 0.859, "Hartree–Fock": 0.866, "MP2": 0.861, "CCSD(T)": 0.862, "ZBL": 0.874, "Kr–C": 0.857, "Molière": 0.928}, "formulas'_errors_in_%_of_r²SCAN's_distance": {"ZBL": 1.8, "Kr–C": -0.1, "Molière": 8.1}, "of_the_methods_but_Hartree–Fock": {"spread_in_%_of_r²SCAN's_distance": 0.9, "against_ZBL": "all stop the atoms closer together"}}, {"energy_eV": 1000, "distance_Å": {"r²SCAN": 0.614, "LDA": 0.613, "PBE0": 0.614, "ωB97M-V": 0.615, "Hartree–Fock": 0.616, "ZBL": 0.625, "Kr–C": 0.615, "Molière": 0.669}, "formulas'_errors_in_%_of_r²SCAN's_distance": {"ZBL": 1.7, "Kr–C": 0.1, "Molière": 8.9}, "of_the_methods_but_Hartree–Fock": {"spread_in_%_of_r²SCAN's_distance": 0.3, "against_ZBL": "all stop the atoms closer together"}}, {"energy_eV": 3000, "distance_Å": {"r²SCAN": 0.4376, "LDA": 0.4368, "PBE0": 0.4375, "ωB97M-V": 0.4377, "Hartree–Fock": 0.4382, "ZBL": 0.4372, "Kr–C": 0.4321, "Molière": 0.4595}, "formulas'_errors_in_%_of_r²SCAN's_distance": {"ZBL": -0.1, "Kr–C": -1.3, "Molière": 5.0}, "of_the_methods_but_Hartree–Fock": {"spread_in_%_of_r²SCAN's_distance": 0.2, "against_ZBL": "they disagree on the sign"}}]}, "momentum_transfer_cross_section": {"about": "The classical scattering integral of 1 − cos θ over the impact area, at that energy in the centre-of-mass frame, by our own quadrature. A calculated curve counts only where it's positive, so the pair's attraction is left out. The nuclear stopping is the energy that the moving atom loses to one at rest, integrated over the impact area, and so is that area times half its loss in a head-on collision. It's for the elements' mean masses, and leaves out electronic stopping.", "values": [{"energy_eV": 100, "area_Å²": {"r²SCAN": 4.55, "LDA": 4.46, "PBE0": 4.56, "ωB97M-V": 4.57, "Hartree–Fock": 4.72, "MP2": 4.52, "CCSD(T)": 4.59, "ZBL": 4.77, "Kr–C": 4.49, "Molière": 5.01}, "formulas'_errors_in_%_of_r²SCAN's_area": {"ZBL": 4.8, "Kr–C": -1.2, "Molière": 10.2}, "nuclear_stopping": {"Mn on Sb": {"energy_in_the_laboratory_eV": 145, "eV_Å²": {"r²SCAN": 283.0, "ZBL": 296.0}}, "Sb on Mn": {"energy_in_the_laboratory_eV": 322, "eV_Å²": {"r²SCAN": 627.0, "ZBL": 657.0}}}}, {"energy_eV": 300, "area_Å²": {"r²SCAN": 2.81, "LDA": 2.78, "PBE0": 2.81, "ωB97M-V": 2.82, "Hartree–Fock": 2.87, "MP2": 2.82, "CCSD(T)": 2.83, "ZBL": 2.88, "Kr–C": 2.76, "Molière": 3.2}, "formulas'_errors_in_%_of_r²SCAN's_area": {"ZBL": 2.3, "Kr–C": -1.7, "Molière": 13.8}, "nuclear_stopping": {"Mn on Sb": {"energy_in_the_laboratory_eV": 435, "eV_Å²": {"r²SCAN": 524.0, "ZBL": 536.0}}, "Sb on Mn": {"energy_in_the_laboratory_eV": 965, "eV_Å²": {"r²SCAN": 1160.0, "ZBL": 1190.0}}}}, {"energy_eV": 1000, "area_Å²": {"r²SCAN": 1.47, "LDA": 1.46, "PBE0": 1.47, "ωB97M-V": 1.47, "Hartree–Fock": 1.48, "ZBL": 1.53, "Kr–C": 1.48, "Molière": 1.75}, "formulas'_errors_in_%_of_r²SCAN's_area": {"ZBL": 3.9, "Kr–C": 0.6, "Molière": 19.4}, "nuclear_stopping": {"Mn on Sb": {"energy_in_the_laboratory_eV": 1451, "eV_Å²": {"r²SCAN": 914.0, "ZBL": 949.0}}, "Sb on Mn": {"energy_in_the_laboratory_eV": 3216, "eV_Å²": {"r²SCAN": 2030.0, "ZBL": 2100.0}}}}, {"energy_eV": 3000, "area_Å²": {"r²SCAN": 0.776, "LDA": 0.774, "PBE0": 0.776, "ωB97M-V": 0.777, "Hartree–Fock": 0.779, "ZBL": 0.782, "Kr–C": 0.762, "Molière": 0.887}, "formulas'_errors_in_%_of_r²SCAN's_area": {"ZBL": 0.7, "Kr–C": -1.8, "Molière": 14.3}, "nuclear_stopping": {"Mn on Sb": {"energy_in_the_laboratory_eV": 4354, "eV_Å²": {"r²SCAN": 1450.0, "ZBL": 1460.0}}, "Sb on Mn": {"energy_in_the_laboratory_eV": 9649, "eV_Å²": {"r²SCAN": 3210.0, "ZBL": 3230.0}}}}]}, "electronic_states": {"about": "In r²SCAN. The screening is the energy as a share of the bare nuclei's repulsion. The spin is the excess of electrons with one spin over those with the other, or 2S. Where S² is well over S(S + 1), the determinant mixes several spin states, and its spin needn't be the true ground state's. Other methods' spins are given where their lowest configuration's differs. A dipole is positive if the second atom's end is. The next configuration's energy is over the lowest's, and is given only where one that was run lies within 1 eV. It has to differ in its numbers of σ, π, δ or φ electrons, or of doubly filled orbitals.", "values": [{"distance_Å": 0.3, "screening": 0.132, "electrons": "30 σ, 32 π, 12 δ, 2 φ", "spin": 0, "S²": 1.0, "highest_filled_level_eV": -6.41, "dipole_D": 2.0, "spin_in_other_methods": {"LDA": 2, "PBE0": 2, "ωB97M-V": 2}, "starts_tried": 13}, {"distance_Å": 0.35, "screening": 0.104, "electrons": "30 σ, 32 π, 12 δ, 2 φ", "spin": 0, "S²": 1.0, "highest_filled_level_eV": -3.16, "dipole_D": 2.04, "next_configuration_eV": 0.92, "starts_tried": 20}, {"distance_Å": 0.4, "screening": 0.0835, "electrons": "30 σ, 34 π, 12 δ", "spin": 2, "S²": 2.33, "highest_filled_level_eV": -4.77, "dipole_D": 0.97, "starts_tried": 16}, {"distance_Å": 0.45, "screening": 0.068, "electrons": "30 σ, 34 π, 12 δ", "spin": 4, "S²": 6.01, "highest_filled_level_eV": -6.24, "dipole_D": -0.87, "starts_tried": 15}, {"distance_Å": 0.5, "screening": 0.0552, "electrons": "31 σ, 33 π, 12 δ", "spin": 2, "S²": 2.01, "highest_filled_level_eV": -4.85, "dipole_D": -0.84, "next_configuration_eV": 0.76, "starts_tried": 19}, {"distance_Å": 0.6, "screening": 0.0355, "electrons": "31 σ, 33 π, 12 δ", "spin": 2, "S²": 2.01, "highest_filled_level_eV": -3.98, "dipole_D": -0.62, "spin_in_other_methods": {"LDA": 0, "PBE0": 0, "ωB97M-V": 0}, "next_configuration_eV": 0.21, "starts_tried": 18}, {"distance_Å": 0.7, "screening": 0.0239, "electrons": "31 σ, 33 π, 12 δ", "spin": 2, "S²": 2.02, "highest_filled_level_eV": -4.52, "dipole_D": 0.08, "next_configuration_eV": 0.84, "starts_tried": 17}, {"distance_Å": 0.8, "screening": 0.0169, "electrons": "30 σ, 34 π, 12 δ", "spin": 2, "S²": 2.02, "highest_filled_level_eV": -4.58, "dipole_D": -2.94, "next_configuration_eV": 0.72, "starts_tried": 16}, {"distance_Å": 0.9, "screening": 0.0123, "electrons": "30 σ, 34 π, 12 δ", "spin": 2, "S²": 2.01, "highest_filled_level_eV": -5.62, "dipole_D": -2.49, "starts_tried": 16}, {"distance_Å": 1.0, "screening": 0.00896, "electrons": "30 σ, 34 π, 12 δ", "spin": 2, "S²": 2.02, "highest_filled_level_eV": -5.39, "dipole_D": -2.96, "next_configuration_eV": 0.75, "starts_tried": 21}, {"distance_Å": 1.1, "screening": 0.00646, "electrons": "31 σ, 33 π, 12 δ", "spin": 2, "S²": 2.04, "highest_filled_level_eV": -4.82, "dipole_D": -1.22, "spin_in_other_methods": {"MP2": 0}, "next_configuration_eV": 0.17, "starts_tried": 22}, {"distance_Å": 1.2, "screening": 0.00458, "electrons": "31 σ, 34 π, 11 δ", "spin": 4, "S²": 6.01, "highest_filled_level_eV": -4.78, "dipole_D": -1.03, "spin_in_other_methods": {"LDA": 0, "MP2": 0, "CCSD(T)": 0}, "next_configuration_eV": 0.29, "starts_tried": 52}, {"distance_Å": 1.3, "screening": 0.00327, "electrons": "32 σ, 34 π, 10 δ", "spin": 6, "S²": 12.01, "highest_filled_level_eV": -5.09, "dipole_D": 0.13, "spin_in_other_methods": {"LDA": 0, "ωB97M-V": 2, "MP2": 0}, "next_configuration_eV": 0.01, "starts_tried": 56}, {"distance_Å": 1.4, "screening": 0.00227, "electrons": "32 σ, 34 π, 10 δ", "spin": 6, "S²": 12.01, "highest_filled_level_eV": -5.0, "dipole_D": -0.36, "spin_in_other_methods": {"LDA": 2}, "next_configuration_eV": 0.34, "starts_tried": 42}, {"distance_Å": 1.5, "screening": 0.00158, "electrons": "32 σ, 34 π, 10 δ", "spin": 6, "S²": 12.01, "highest_filled_level_eV": -4.78, "dipole_D": -0.8, "spin_in_other_methods": {"LDA": 2}, "next_configuration_eV": 0.46, "starts_tried": 39}, {"distance_Å": 1.6, "screening": 0.00108, "electrons": "32 σ, 34 π, 10 δ", "spin": 6, "S²": 12.01, "highest_filled_level_eV": -4.66, "dipole_D": -1.19, "spin_in_other_methods": {"LDA": 2, "ωB97M-V": 2, "CCSD(T)": 2}, "next_configuration_eV": 0.22, "starts_tried": 42}, {"distance_Å": 1.8, "screening": 0.000415, "electrons": "33 σ, 33 π, 10 δ", "spin": 4, "S²": 6.36, "highest_filled_level_eV": -4.37, "dipole_D": -2.34, "spin_in_other_methods": {"LDA": 2, "ωB97M-V": 2, "MP2": 2}, "next_configuration_eV": 0.27, "starts_tried": 32}, {"distance_Å": 2.0, "screening": 5.76e-05, "electrons": "33 σ, 33 π, 10 δ", "spin": 4, "S²": 6.61, "highest_filled_level_eV": -4.33, "dipole_D": -2.88, "next_configuration_eV": 0.47, "starts_tried": 29}, {"distance_Å": 2.2, "screening": -0.000116, "electrons": "33 σ, 33 π, 10 δ", "spin": 4, "S²": 6.84, "highest_filled_level_eV": -4.27, "dipole_D": -3.3, "next_configuration_eV": 0.54, "starts_tried": 30}, {"distance_Å": 2.4, "screening": -0.000184, "electrons": "33 σ, 33 π, 10 δ", "spin": 4, "S²": 7.02, "highest_filled_level_eV": -4.18, "dipole_D": -3.63, "next_configuration_eV": 0.51, "starts_tried": 40}]}, "convergence_with_the_basis": [{"distance_Å": 0.45, "r²SCAN_eV": {"double_zeta": 2816.8, "triple_zeta": 2772.3, "quadruple_zeta": 2764.3}, "triple_over_quadruple_in_%": 0.3}, {"distance_Å": 0.9, "r²SCAN_eV": {"double_zeta": 255.9, "triple_zeta": 250.9, "quadruple_zeta": 250.0}, "triple_over_quadruple_in_%": 0.3}, {"distance_Å": 1.4, "r²SCAN_eV": {"double_zeta": 30.17, "triple_zeta": 29.83, "quadruple_zeta": 29.76}, "triple_over_quadruple_in_%": 0.3}, {"distance_Å": 1.8, "r²SCAN_eV": {"double_zeta": 4.306, "triple_zeta": 4.233, "quadruple_zeta": 4.204}, "triple_over_quadruple_in_%": 0.7}], "against_VASP": {"about": "How close VASP's PAW files can come. These are other runs than those above: r²SCAN without spin and with Fermi smearing of 0.3 eV, for the pair and its atoms, so that both codes treat spin and occupations alike. The values are free energies. VASP had its PBE-made files, a cubic box of 11 Å and the stated cutoff. Its error is against PySCF with all electrons, and includes those of its frozen cores, its overlapping spheres, its cutoff and its box, and that of PySCF's basis. The box's reached 3.5% in tests with Cs, at 3 eV. VASP's error is given as a percentage only where the all-electron repulsion is over 3 eV. A null is a run that didn't converge or finish, as VASP's may not where its spheres overlap far.", "values": [{"distance_Å": 1.0, "all_electrons_eV": 159.2, "VASP_eV": {"Mn and Sb at 400 eV": 16.58, "Mn_pv and Sb at 400 eV": 24.25, "Mn_sv_GW and Sb_sv_GW at 900 eV": 168.8}, "error_in_%": {"Mn and Sb at 400 eV": -89.6, "Mn_pv and Sb at 400 eV": -84.8, "Mn_sv_GW and Sb_sv_GW at 900 eV": 6.0}}, {"distance_Å": 1.1, "all_electrons_eV": 102.1, "VASP_eV": {"Mn and Sb at 400 eV": 15.8, "Mn_pv and Sb at 400 eV": 22.35, "Mn_sv_GW and Sb_sv_GW at 900 eV": 102.4}, "error_in_%": {"Mn and Sb at 400 eV": -84.5, "Mn_pv and Sb at 400 eV": -78.1, "Mn_sv_GW and Sb_sv_GW at 900 eV": 0.3}}, {"distance_Å": 1.2, "all_electrons_eV": 64.55, "VASP_eV": {"Mn and Sb at 400 eV": 15.37, "Mn_pv and Sb at 400 eV": 21.5, "Mn_sv_GW and Sb_sv_GW at 900 eV": 64.29}, "error_in_%": {"Mn and Sb at 400 eV": -76.2, "Mn_pv and Sb at 400 eV": -66.7, "Mn_sv_GW and Sb_sv_GW at 900 eV": -0.4}}, {"distance_Å": 1.3, "all_electrons_eV": 40.64, "VASP_eV": {"Mn and Sb at 400 eV": 14.05, "Mn_pv and Sb at 400 eV": 19.4, "Mn_sv_GW and Sb_sv_GW at 900 eV": 40.7}, "error_in_%": {"Mn and Sb at 400 eV": -65.4, "Mn_pv and Sb at 400 eV": -52.3, "Mn_sv_GW and Sb_sv_GW at 900 eV": 0.2}}, {"distance_Å": 1.4, "all_electrons_eV": 25.32, "VASP_eV": {"Mn and Sb at 400 eV": 11.53, "Mn_pv and Sb at 400 eV": 15.65, "Mn_sv_GW and Sb_sv_GW at 900 eV": 25.3}, "error_in_%": {"Mn and Sb at 400 eV": -54.5, "Mn_pv and Sb at 400 eV": -38.2, "Mn_sv_GW and Sb_sv_GW at 900 eV": -0.1}}, {"distance_Å": 1.5, "all_electrons_eV": 14.99, "VASP_eV": {"Mn and Sb at 400 eV": 8.254, "Mn_pv and Sb at 400 eV": 11.03, "Mn_sv_GW and Sb_sv_GW at 900 eV": 14.93}, "error_in_%": {"Mn and Sb at 400 eV": -45.0, "Mn_pv and Sb at 400 eV": -26.5, "Mn_sv_GW and Sb_sv_GW at 900 eV": -0.4}}, {"distance_Å": 1.6, "all_electrons_eV": 7.956, "VASP_eV": {"Mn and Sb at 400 eV": 4.868, "Mn_pv and Sb at 400 eV": 6.499, "Mn_sv_GW and Sb_sv_GW at 900 eV": 7.912}, "error_in_%": {"Mn and Sb at 400 eV": -38.8, "Mn_pv and Sb at 400 eV": -18.3, "Mn_sv_GW and Sb_sv_GW at 900 eV": -0.6}}, {"distance_Å": 1.8, "all_electrons_eV": 0.177, "VASP_eV": {"Mn and Sb at 400 eV": -0.43, "Mn_pv and Sb at 400 eV": -0.051, "Mn_sv_GW and Sb_sv_GW at 900 eV": 0.163}}, {"distance_Å": 2.0, "all_electrons_eV": -2.92, "VASP_eV": {"Mn and Sb at 400 eV": -3.057, "Mn_pv and Sb at 400 eV": -2.984, "Mn_sv_GW and Sb_sv_GW at 900 eV": -2.922}}, {"distance_Å": 2.2, "all_electrons_eV": null, "VASP_eV": {"Mn and Sb at 400 eV": -3.865, "Mn_pv and Sb at 400 eV": -3.845, "Mn_sv_GW and Sb_sv_GW at 900 eV": -3.833}}]}, "run_times": ["a free atom's levels in PySCF, in r²SCAN and then Hartree–Fock, to choose its frozen core, 2 runs (1 atoms): 7 to 17 s each on 16 vCPUs (AMD EPYC).", "all-electron runs of a free atom in PySCF: a search of its configurations in r²SCAN, and then LDA, PBE0, ωB97M-V, Hartree–Fock, MP2 and CCSD(T), 2 runs (1 atoms): 27 to 137 s each on 16 vCPUs (AMD EPYC).", "all-electron runs of the pair at each distance in PySCF: a search of its configurations in r²SCAN, and then LDA, PBE0, ωB97M-V, Hartree–Fock, MP2 and CCSD(T) (2 atoms): 8,368 s on 32 vCPUs (Intel Xeon).", "a search of the pair's configurations, in all-electron Hartree–Fock in PySCF (2 atoms): 3,110 s on 16 vCPUs (Intel Xeon).", "all-electron runs of a free atom in PySCF, from each high-spin filling of its s and d orbitals: r²SCAN, LDA, PBE0, ωB97M-V, Hartree–Fock, MP2 and CCSD(T) (1 atoms): 72 s on 16 vCPUs (AMD EPYC).", "all-electron r²SCAN single points without spin in PySCF, of the pair and its atoms (2 atoms): 361 s on 16 vCPUs (Intel Xeon)."]}